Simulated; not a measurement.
{"formula": "C14H19ClO", "space_group": "P2_1/m", "property": "refractive index and optical absorption", "method": {"name": "r²SCAN+rVV10 by independent particles, moved to HSE06's gap, without excitons, local fields, phonons or spin–orbit coupling", "program": "dft", "known_error": "In our tests on three crystals of molecules or rare-gas atoms the refractive index was 6 to 9% too high, partly because their relaxed cells are denser than the measured ones."}, "notes": ["Local fields, which are strong in a molecule or a molecular ion, would lower the index most along its bonds, and can halve the birefringence, though they hardly changed a carbonate's.", "The onsets rest on HSE06's gap, which is too narrow in such crystals, and leave out excitons, which lower a real edge and so take back much of that error, or reverse it. In our two tests, that gap lay 0.3 and 0.4 eV above the measured edge of absorption.", "Coordinates of k are in the reciprocal axes of the conventional cell.", "The remaining notes are on the crystal's structure and ground state.", "In a crystal of molecules, the gap in r²SCAN+rVV10 was typically 35 to 45% narrower than by G₀W₀ in our tests."], "caution": "Some of these results are doubtful; see the notes after them.", "structure": {"cell": {"a": 8.175, "b": 6.857, "c": 11.128, "beta": 100.64}, "sites": [["C", "2e", 0.0208, 0.25, 0.4925], ["C", "2e", 0.024, 0.25, 0.149], ["C", "2e", 0.1014, 0.25, 0.2832], ["C", "2e", 0.5291, 0.25, 0.811], ["C", "2e", 0.6059, 0.25, 0.9469], ["C", "2e", 0.6082, 0.25, 0.6023], ["C", "2e", 0.6597, 0.25, 0.7296], ["C", "2e", 0.7229, 0.25, 0.525], ["C", "2e", 0.8307, 0.25, 0.7764], ["C", "2e", 0.894, 0.25, 0.5723], ["C", "2e", 0.946, 0.25, 0.6992], ["C", "2e", 0.961, 0.25, 0.3558], ["C", "4f", 0.4202, 0.0668, 0.7826], ["H", "2e", 0.0784, 0.25, 0.7363], ["H", "2e", 0.4765, 0.25, 0.5628], ["H", "2e", 0.5068, 0.25, 1.0006], ["H", "2e", 0.6779, 0.25, 0.4272], ["H", "2e", 0.8756, 0.25, 0.8742], ["H", "4f", 0.0512, 0.6201, 0.8771], ["H", "4f", 0.1198, 0.6226, 0.6677], ["H", "4f", 0.18, 0.1217, 0.3059], ["H", "4f", 0.318, 0.6204, 0.028], ["H", "4f", 0.3267, 0.0637, 0.8414], ["H", "4f", 0.3559, 0.0665, 0.6876], ["H", "4f", 0.4959, 0.5651, 0.8004], ["O", "2e", 0.1695, 0.25, 0.536], ["Cl", "2e", 0.1793, 0.25, 0.0519]], "relaxed_in": "r²SCAN+rVV10", "starting_structure": "a measured one from the Crystallography Open Database"}, "values": {"refractive_index_at_long_wavelengths": 1.7, "electronic_permittivity": 2.89, "refractive_index_at_589_nm": 1.74, "refractive_index_at_589_nm_by_polarisation": {"along b": 1.56, "at 39° from c": 1.74, "at 28° from a": 1.89}, "birefringence_at_long_wavelengths": 0.283, "birefringence_at_589_nm": 0.328, "abbe_number": 27, "onset_of_direct_absorption_at_1_per_μm_eV": 4.41, "onset_above_band_gap_eV": 0.26, "onset_of_direct_absorption_at_10_per_μm_eV": 4.46, "direct_absorption_at_589_nm_per_μm": 0, "efficiency_of_an_ideal_solar_cell_0.5_μm_thick_by_direct_absorption_percent": 0.0}, "ground_state": {"method": "r²SCAN+rVV10", "program": "dft", "energy_above_hull_meV_per_atom": 111, "magnetic_order": "none"}, "notes_on_the_results": {"notes": ["Every transition is moved up by 0.87 eV, which makes the least direct gap 4.15 eV, as in HSE06. That is also its band gap.", "The transition across r²SCAN+rVV10's least direct gap, at the zone-boundary point k = (0.5, 0, 0), is forbidden or nearly so: its Kane energy 2|p|²/m is under 0.01 eV. The first transition at that point whose mean Kane energy is 1 eV or more lies 0.34 eV higher.", "Some polarisation reaches 1 per μm at 4.30 eV, but from 5.59 to 5.74 eV none does, and only at 5.79 eV do they all. The first polarisation lies at 44° from a and the last along b, 90° apart. In between, the strongest absorption falls back to 0.79 per μm, at 4.39 eV.", "Up to 11 eV, the mean ε₂, smoothed by 0.1 eV, has 5 peaks, of which the lowest in energy and the most prominent are 2.8 at 5.0 eV, 3.2 at 6.4 eV, 0.97 at 7.5 eV and 1.8 at 9.4 eV.", "A weaker band lies below the main absorption, and the onset at 1 per μm may be either's.", "The remaining notes are on the crystal's structure and ground state.", "Its volume ends 9% smaller than in the measured structure from which it began. The calculation leaves out thermal and zero-point expansion."]}, "run_times": {"this_property": ["HSE06 single point with band energies (70 atoms, 12 k-points, bands at 6 k-points): 34 s on 16 vCPUs (AMD EPYC).", "r²SCAN+rVV10 single point with independent-particle optics (70 atoms, 36 k-points, 18-point k-mesh for the optics, 245 bands, k·p interpolation between the k-points): 40 s on 16 vCPUs (AMD EPYC).", "r²SCAN+rVV10 single point with independent-particle optics (70 atoms, 36 k-points, 1 k-point for the optics, 95 empty bands): 24 s on 16 vCPUs (AMD EPYC).", "Together these used 26 vCPU-minutes."]}}